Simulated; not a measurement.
{"film": "amorphous In–Ga–Zn oxide (In:Ga:Zn = 1:3:6)", "defect": "none", "method": "Plane-wave PAW DFT in VASP 6.6.1, with the potentials In_d, Ga_d_GW, Zn, O and H, at 450 eV, in a periodic amorphous cell of about 72 metal atoms, made self-consistent at the one k-point (¼, ¼, ¼). Each run begins with a rough one in PBEsol, which in a charged cell gives a BRMIX warning, as it starts from neutral atoms. Every run is a single point at a structure that r²SCAN relaxed in our DFT code, in a cell that a learned potential had quenched. r²SCAN and LAK are meta-GGAs, and HSE06 is a screened hybrid. A quadrupole coupling, as NMR sees it, is C_Q = eQV_zz/h, where V_zz is the largest principal value in size of the electric field gradient at the nucleus, with the atoms at rest and no spin. η is that tensor's asymmetry, from 0 to 1, and near 1 the sign of C_Q means little. Q is 2.85783 for ²H, −25.58 for ¹⁷O, 772 for ¹¹⁵In, 107 for ⁷¹Ga and 122 for ⁶⁷Zn, in mb (Pyykkö, Mol. Phys. 116, 1328, 2018), the last good to 8%. The cores are frozen, so their polarisation is left out. Semicore r²SCAN frees the s and p shells under the metals' d shells, with their _sv_GW potentials at 520 eV. In, Ga and Zn count as bonded to O within 2.65, 2.35 and 2.5 Å, and to H within 2.45, 2.2 and 2.25, and H to O within 1.3.", "film's_making": "The film is modelled by 8 cubic, periodic and stoichiometric cells of 154 atoms, with no surface and no hydrogen of their own. A learned potential cooled each from a melt, at 10 K/ps from 1,900 to 700 K, at no pressure. r²SCAN relaxed the cells to zero pressure, though a cube keeps a shear stress of about 1 GPa, and aged them: it put a vacancy (neutral, and +2) or a proton at each O, or a hydride beside each metal atom, relaxed, undid that and relaxed again, and kept any form that was over 0.04 eV lower with no O–O or metal–metal bond. A wider search can still find lower ones. A sputtered or ALD film isn't made so, and its structure may differ.", "known_errors": "Against PySCF's r²SCAN with all electrons in 11 small molecules, the gradients at In, Ga and Zn were on average 10 to 12% too small with the usual potentials, and 2 to 4% with semicore ones, which free the next s and p shells. With either they were about 4% too small at O, and 3% too large at H. In four cells of amorphous InGaZnO₄, semicore potentials raised In's by 10%, Ga's by 9% and Zn's by 4%. No value here is corrected for that. In five defects' cells with the usual potentials, a cutoff of 600 eV or four k-points moved an element's in r²SCAN by under 1% on average. No larger cell was tried, and no second code has repeated a film.", "lab_check": "Against seven measured couplings of Zn, Ga and O in crystalline oxides and hydroxides, r²SCAN's median miss was 20%, which misses our bar of 15%, LAK's 20% and HSE06's 18%. r²SCAN's were 20 to 26% too small at three Ga, 43% at the one Zn, and up to 17% too large at three O. With semicore potentials, which we tried afterwards, its median miss was 18%. We found none at In or H, or in a film.", "series": "Quadrupole couplings: perfect cells of amorphous In–Ga–Zn oxide (In:Ga:Zn = 1:3:6)", "cell": {"name": "cell 2", "atoms": "In7 Ga21 Zn42 O84", "side_Å": 12.38, "film's_density_g/cm³": 5.44}, "¹¹⁵In": {"columns": "the atom (and its neighbours), its shortest and longest bonds in Å, C_Q in MHz in r²SCAN, LAK, HSE06 and semicore r²SCAN, and η in r²SCAN", "rows": ["0 (5 O) 2.08 2.19 154 152 162 182 0.35", "1 (5 O) 2.05 2.25 178 -175 -188 197 0.99", "2 (5 O) 2.08 2.63 243 240 257 278 0.66", "3 (6 O) 2.08 2.31 169 168 180 193 0.89", "4 (6 O) 2.08 2.28 115 114 121 128 0.14", "5 (6 O) 2.08 2.27 -201 -197 -211 -215 0.51", "6 (6 O) 2.07 2.30 256 254 269 273 0.51"], "mean_size_of_C_Q_MHz": {"all": {"r²SCAN": 188, "LAK": 186, "HSE06": 198, "semicore r²SCAN": 209}, "the 3 with 5 O": {"r²SCAN": 192, "LAK": 189, "HSE06": 202, "semicore r²SCAN": 219}, "the 4 with 6 O": {"r²SCAN": 185, "LAK": 183, "HSE06": 195, "semicore r²SCAN": 202}}}, "⁷¹Ga": {"columns": "the atom (and its neighbours), its shortest and longest bonds in Å, C_Q in MHz in r²SCAN, LAK, HSE06 and semicore r²SCAN, and η in r²SCAN", "rows": ["7 (4 O) 1.83 1.87 14.6 14.5 15.0 16.2 0.81", "8 (4 O) 1.79 1.88 -13.3 -13.4 -14.0 -14.4 0.94", "9 (5 O) 1.88 2.10 -19.3 -19.5 -20.1 -20.6 0.91", "10 (4 O) 1.79 1.92 -21.7 -21.8 -22.8 -23.7 0.88", "11 (4 O) 1.78 1.88 -19.3 -19.4 -20.4 -21.0 0.56", "12 (5 O) 1.88 2.05 17.5 17.5 18.0 18.7 0.44", "13 (5 O) 1.83 2.21 -22.5 -22.8 -23.6 -24.9 0.74", "14 (4 O) 1.83 1.89 12.4 12.5 13.0 13.6 0.89", "15 (4 O) 1.82 1.86 11.6 11.6 12.0 12.7 0.51", "16 (4 O) 1.82 1.88 -12.0 -11.9 -12.6 -13.0 0.96", "17 (5 O) 1.86 2.03 -13.2 -13.3 -13.6 -14.4 0.72", "18 (4 O) 1.84 1.90 13.7 13.7 14.2 14.4 0.25", "19 (5 O) 1.82 2.09 -22.6 -22.8 -23.5 -24.7 0.84", "20 (4 O) 1.79 1.89 20.3 20.2 21.2 22.4 0.88", "21 (4 O) 1.78 1.91 18.0 18.0 18.8 19.1 0.80", "22 (4 O) 1.78 1.92 -21.6 -21.7 -22.7 -23.2 0.29", "23 (4 O) 1.79 1.93 25.6 25.7 26.7 27.7 0.93", "24 (4 O) 1.80 1.89 -9.8 -9.8 -10.3 -10.7 0.41", "25 (4 O) 1.80 1.89 22.7 22.7 23.6 25.0 0.66", "26 (4 O) 1.80 1.98 30.2 30.4 31.6 32.7 0.35", "27 (4 O) 1.79 1.87 -17.5 -17.4 -18.3 -19.1 0.37"], "mean_size_of_C_Q_MHz": {"all": {"r²SCAN": 18.1, "LAK": 18.1, "HSE06": 18.9, "semicore r²SCAN": 19.6}, "the 16 with 4 O": {"r²SCAN": 17.8, "LAK": 17.8, "HSE06": 18.6, "semicore r²SCAN": 19.3}, "the 5 with 5 O": {"r²SCAN": 19.0, "LAK": 19.2, "HSE06": 19.8, "semicore r²SCAN": 20.6}}}, "⁶⁷Zn": {"columns": "the atom (and its neighbours), its shortest and longest bonds in Å, C_Q in MHz in r²SCAN, LAK, HSE06 and semicore r²SCAN, and η in r²SCAN", "rows": ["28 (4 O) 1.89 1.97 7.9 8.1 8.0 7.7 0.73", "29 (4 O) 1.97 2.02 17.0 17.3 17.3 18.3 0.33", "30 (3 O) 1.87 1.96 50.0 50.7 50.3 52.4 0.60", "31 (4 O) 1.98 2.09 27.9 28.5 28.4 29.0 0.48", "32 (4 O) 1.90 2.08 20.4 20.8 20.9 20.7 0.08", "33 (4 O) 1.90 2.01 18.0 18.4 18.4 18.1 0.58", "34 (4 O) 1.95 2.05 -6.9 -7.0 -7.1 -7.4 0.99", "35 (5 O) 1.94 2.20 -8.7 -8.8 -9.0 -9.6 0.90", "36 (4 O) 1.93 1.99 17.1 17.3 17.4 17.7 0.25", "37 (4 O) 1.93 2.09 24.0 24.4 24.3 24.7 0.36", "38 (4 O) 1.92 2.02 -16.7 -17.0 -17.5 -17.4 0.99", "39 (5 O) 1.96 2.16 3.7 3.8 3.6 4.2 0.91", "40 (5 O) 1.97 2.15 15.0 15.2 15.1 16.0 0.26", "41 (5 O) 1.98 2.34 -25.7 -26.3 -26.7 -26.5 0.75", "42 (4 O) 1.89 2.32 34.6 35.4 35.3 35.9 0.74", "43 (4 O) 1.91 2.11 18.4 18.8 -18.9 -19.4 0.98", "44 (5 O) 1.94 2.28 21.4 22.0 22.0 21.3 0.14", "45 (4 O) 1.89 2.04 18.1 18.4 18.6 18.2 0.71", "46 (4 O) 1.91 1.99 -13.9 -14.1 -14.5 -13.8 0.84", "47 (5 O) 1.99 2.25 13.6 14.0 13.9 14.2 0.20", "48 (4 O) 1.93 2.01 29.4 29.9 29.9 29.9 0.63", "49 (4 O) 1.90 2.10 25.3 25.5 25.6 26.3 0.28", "50 (4 O) 1.91 2.15 48.5 49.5 48.8 50.5 0.48", "51 (4 O) 1.91 2.02 -19.6 -19.8 -20.5 -20.4 0.43", "52 (5 O) 1.95 2.23 15.1 15.4 15.3 15.5 0.61", "53 (4 O) 1.94 2.09 37.5 38.3 37.7 40.0 0.53", "54 (5 O) 1.95 2.31 -11.3 -11.5 -11.7 -12.3 0.92", "55 (4 O) 1.92 2.03 -16.5 -16.7 -17.2 -17.2 0.20", "56 (4 O) 1.92 2.05 16.8 17.3 17.3 17.0 0.87", "57 (5 O) 1.95 2.36 18.4 18.9 18.6 19.5 0.84", "58 (4 O) 1.95 2.01 19.3 19.7 19.8 20.3 0.84", "59 (5 O) 1.96 2.35 -16.9 -17.2 -17.4 18.2 0.95", "60 (5 O) 1.92 2.49 20.1 20.5 20.7 20.9 0.10", "61 (4 O) 1.94 2.06 30.3 30.8 30.5 30.9 0.29", "62 (5 O) 1.92 2.22 -14.8 -15.1 -15.3 -14.8 0.69", "63 (4 O) 1.97 2.17 -24.9 -25.4 -26.1 -25.6 0.65", "64 (4 O) 1.87 2.14 -31.0 -31.3 -32.4 -32.1 0.81", "65 (4 O) 1.89 2.07 25.2 25.8 25.8 25.6 0.37", "66 (4 O) 1.93 2.03 -14.7 -15.0 -15.2 -15.6 0.90", "67 (3 O) 1.85 1.93 55.3 56.0 56.0 56.7 0.38", "68 (4 O) 1.88 2.12 -27.6 -27.8 -28.5 28.3 0.98", "69 (4 O) 2.01 2.05 -15.0 -15.4 -15.6 -16.7 0.99"], "mean_size_of_C_Q_MHz": {"all": {"r²SCAN": 21.7, "LAK": 22.1, "HSE06": 22.2, "semicore r²SCAN": 22.5}, "the 28 with 4 O": {"r²SCAN": 22.2, "LAK": 22.6, "HSE06": 22.8, "semicore r²SCAN": 23.0}, "the 12 with 5 O": {"r²SCAN": 15.4, "LAK": 15.7, "HSE06": 15.8, "semicore r²SCAN": 16.1}}}, "¹⁷O": {"columns": "the atom (and its neighbours), its shortest and longest bonds in Å, C_Q in MHz in r²SCAN, LAK, HSE06 and semicore r²SCAN, and η in r²SCAN", "rows": ["70 (InZn3) 1.99 2.22 3.30 3.08 3.47 3.28 0.65", "71 (InZn2) 1.86 2.16 3.59 3.40 3.72 3.59 0.21", "72 (Ga2Zn2) 1.89 2.15 2.85 2.74 2.93 2.85 0.60", "73 (InZn2) 1.87 2.11 3.87 3.67 4.01 3.86 0.14", "74 (GaZn4) 1.84 2.49 2.68 2.54 2.80 2.67 0.96", "75 (GaZn3) 1.88 2.05 3.01 2.83 3.14 3.01 0.46", "76 (GaZn3) 1.92 2.28 3.63 3.46 3.73 3.61 0.92", "77 (InZn2) 1.92 2.08 5.31 4.93 5.51 5.29 0.44", "78 (GaZn3) 1.82 2.25 3.79 3.57 3.87 3.78 0.15", "79 (GaZn3) 1.86 2.03 -1.66 -1.62 -1.76 -1.66 0.78", "80 (InGaZn2) 1.85 2.63 2.85 2.64 3.00 2.86 0.53", "81 (Ga3) 1.87 1.93 5.20 4.92 5.38 5.22 0.72", "82 (GaZn3) 1.84 2.35 -2.57 -2.44 -2.74 -2.59 0.90", "83 (InGa2) 1.83 2.13 4.58 4.20 4.84 4.60 0.78", "84 (InZn3) 2.01 2.23 -2.63 -2.54 -2.70 -2.61 0.53", "85 (InGaZn) 1.78 2.08 5.30 4.91 5.52 5.30 0.31", "86 (GaZn3) 1.91 2.07 -2.61 -2.42 -2.74 -2.60 0.86", "87 (Zn4) 1.94 1.99 1.37 1.34 1.39 1.36 0.76", "88 (In2Zn2) 1.99 2.28 1.61 1.52 1.68 1.60 0.45", "89 (Zn4) 1.92 2.02 0.72 0.73 0.71 0.71 0.70", "90 (InGaZn) 1.82 2.08 5.27 4.95 5.49 5.27 0.42", "91 (In2Ga) 1.88 2.21 1.97 -1.83 2.08 1.99 0.95", "92 (Ga2Zn) 1.79 2.34 4.74 4.42 4.93 4.75 0.87", "93 (GaZn3) 1.87 2.03 -1.41 -1.38 -1.49 -1.42 0.95", "94 (In2GaZn) 1.95 2.27 2.33 2.23 2.36 2.32 0.61", "95 (In2Zn2) 2.00 2.27 -1.92 1.86 -2.11 -1.93 0.99", "96 (GaZn2) 1.79 1.95 4.11 -3.73 4.33 4.12 0.97", "97 (InGaZn2) 2.01 2.26 2.43 2.38 2.50 2.42 0.71", "98 (InGaZn) 1.84 2.05 5.47 5.15 5.64 5.46 0.44", "99 (InGa2) 1.84 2.09 4.99 4.61 5.27 5.00 0.31", "100 (GaZn2) 1.83 1.95 4.00 -3.82 4.15 -4.02 1.00", "101 (Zn4) 1.92 2.03 1.63 1.54 1.73 1.62 0.32", "102 (InGaZn2) 1.85 2.24 -2.07 -1.98 -2.16 -2.08 0.72", "103 (Ga2Zn2) 1.83 2.21 -3.05 -2.94 -3.18 -3.06 0.71", "104 (GaZn3) 1.89 2.13 2.20 2.13 2.22 2.19 0.40", "105 (GaZn3) 1.92 2.11 3.43 3.31 3.51 3.44 0.74", "106 (Ga2Zn) 1.84 1.95 4.78 4.45 4.95 4.76 0.34", "107 (Ga2Zn2) 1.90 2.20 3.18 3.04 3.33 3.18 0.83", "108 (Ga2Zn) 1.84 2.12 -4.56 -4.32 -4.75 -4.57 0.15", "109 (GaZn2) 1.79 1.97 4.69 4.38 4.84 4.69 0.69", "110 (InGaZn) 1.80 2.14 5.24 5.01 5.38 5.23 0.41", "111 (GaZn2) 1.79 1.97 -5.09 -4.83 -5.26 -5.09 0.73", "112 (Ga2Zn) 1.79 2.08 5.11 4.74 5.34 5.13 0.57", "113 (InGaZn2) 1.88 2.25 -2.24 -2.11 -2.36 -2.25 0.89", "114 (Ga2Zn2) 1.87 2.15 -2.50 -2.36 -2.65 -2.51 0.69", "115 (GaZn3) 1.86 2.27 2.44 2.27 2.57 2.44 0.43", "116 (InGa2Zn) 1.84 2.36 3.38 3.27 3.49 3.38 0.48", "117 (GaZn3) 1.84 2.20 3.34 3.16 3.47 3.34 0.78", "118 (In2Zn2) 1.85 2.25 1.75 1.64 1.83 1.74 0.20", "119 (Ga2Zn) 1.78 2.16 4.66 4.41 4.80 4.66 0.93", "120 (InGaZn) 1.83 2.12 4.06 3.74 4.25 4.05 0.63", "121 (GaZn3) 1.88 2.25 2.91 2.75 3.01 2.90 0.96", "122 (Ga2Zn2) 1.88 2.10 2.87 2.76 2.93 2.86 0.69", "123 (GaZn3) 1.87 2.25 3.44 3.25 3.59 3.43 0.55", "124 (GaZn3) 1.91 2.23 1.51 1.37 1.50 1.50 0.08", "125 (InZn3) 1.96 2.23 -2.77 -2.68 -2.81 -2.73 0.44", "126 (InZn3) 1.93 2.20 -2.20 -2.14 -2.16 -2.19 0.12", "127 (GaZn3) 1.87 2.08 2.06 1.92 2.15 2.06 0.45", "128 (InGa2Zn) 1.81 2.32 -4.25 -4.03 -4.42 -4.25 0.66", "129 (GaZn3) 1.89 2.05 -1.86 -1.78 -1.96 -1.88 0.57", "130 (InZn3) 1.94 2.08 1.37 1.28 1.44 1.37 0.77", "131 (Ga3Zn) 1.87 2.03 -2.01 -1.98 -2.08 -2.03 0.38", "132 (InGaZn2) 1.85 2.23 4.07 3.86 4.24 4.07 0.47", "133 (GaZn3) 1.92 2.09 -1.72 -1.76 -1.74 -1.73 0.24", "134 (GaZn2) 1.83 2.13 5.47 5.16 5.64 5.46 0.41", "135 (InGaZn) 1.87 2.20 4.16 3.94 4.35 4.16 0.54", "136 (GaZn3) 1.87 2.14 2.27 2.12 2.33 2.26 0.03", "137 (InGaZn2) 1.93 2.10 -2.54 -2.42 -2.67 -2.51 0.42", "138 (Zn4) 1.93 2.13 2.60 2.47 2.71 2.59 0.66", "139 (InGaZn2) 1.85 2.12 2.24 2.06 2.37 2.21 0.84", "140 (In2Ga) 1.83 2.31 4.39 4.15 4.59 4.39 0.58", "141 (GaZn3) 1.88 2.16 -2.08 -2.06 -2.12 -2.09 0.94", "142 (GaZn2) 1.80 1.89 3.09 2.79 3.28 3.11 0.89", "143 (InGaZn2) 1.85 2.20 -3.14 -3.01 -3.32 -3.15 0.38", "144 (GaZn2) 1.80 2.13 3.76 3.48 3.95 3.76 0.74", "145 (GaZn2) 1.86 1.99 4.27 4.06 4.37 4.26 0.29", "146 (GaZn2) 1.79 2.00 4.95 4.65 5.13 4.95 0.61", "147 (Ga3Zn) 1.83 2.11 2.76 2.59 2.90 2.78 0.52", "148 (GaZn2) 1.78 1.97 4.76 4.55 4.86 4.74 0.81", "149 (InGaZn2) 2.01 2.19 2.68 2.50 2.81 2.70 0.92", "150 (GaZn2) 1.80 1.99 5.57 5.17 5.78 5.57 0.30", "151 (GaZn2) 1.83 1.96 3.57 3.21 3.79 3.59 0.54", "152 (Ga2Zn2) 1.89 2.17 -2.50 -2.32 -2.63 -2.51 0.74", "153 (Zn4) 1.90 1.98 1.87 1.86 1.87 1.86 0.80"], "mean_size_of_C_Q_MHz": {"all": {"r²SCAN": 3.25, "LAK": 3.07, "HSE06": 3.38, "semicore r²SCAN": 3.25}, "the 31 with 3 metals": {"r²SCAN": 4.53, "LAK": 4.24, "HSE06": 4.72, "semicore r²SCAN": 4.54}, "the 52 with 4 metals": {"r²SCAN": 2.49, "LAK": 2.37, "HSE06": 2.59, "semicore r²SCAN": 2.49}}}, "run_times": ["r²SCAN ground state, with core levels and field gradients, in VASP (154 atoms): 357 s on 16 vCPUs (Intel Xeon).", "LAK ground state, with core levels and field gradients, in VASP (154 atoms): 586 s on 16 vCPUs (AMD EPYC).", "HSE06 ground state, with core levels and field gradients, in VASP (154 atoms): 2,827 s on 16 vCPUs (Intel Xeon).", "semicore r²SCAN ground state, with core levels and field gradients, in VASP (154 atoms): 2,355 s on 16 vCPUs (AMD EPYC)."]}